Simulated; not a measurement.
{"formula": "Sr4GeSb", "space_group": "C2/c", "property": "electric field gradients and quadrupole couplings", "method": {"name": "r²SCAN", "program": "dft", "known_error": "These runs use the DFT code's usual PAW data, as the ground state did."}, "notes": ["The gradients are for atoms at rest. Vzz is the tensor's principal value of largest size. A coupling is the size of eQVzz/h, for the isotope's tabulated quadrupole moment Q (Stone, IAEA, INDC(NDS)-0833, 2021). A site's number counts its element's sites in the structure's order.", "Spin–orbit coupling is left out, which can move the gradients at and beside Sb. In our tests it moved some heavy elements' by next to nothing, and Bi's in Bi₂Se₃ by over half.", "The gradients are those of the magnetic state, whose order, uneven filling of the orbitals or slight distortion can give a site a gradient or an asymmetry that the structure's symmetry forbids. Where it makes a site's atoms differ, the largest is given. An NQR line leaves out the hyperfine field of that order, which would split it."], "caution": "Some of these results are doubtful; see the notes after them.", "structure": {"cell": {"a": 10.237, "b": 14.603, "c": 7.328, "beta": 123.26}, "sites": [["Sr", "8f", 0.1182, 0.1763, 0.0967], ["Sr", "8f", 0.2065, 0.4398, 0.2771], ["Ge", "4e", 0, 0.9985, 0.25], ["Sb", "4e", 0, 0.6356, 0.25]], "relaxed_in": "r²SCAN", "starting_structure": "a calculated one from the Alexandria database"}, "values": {"sites": {"Sr1": {"Vzz_1e21_V_per_m2": 3.0, "asymmetry": 0.75, "isotope": "87Sr", "quadrupole_coupling_size_MHz": 22.1, "highest_NQR_line_MHz": 3.52}, "Sr2": {"Vzz_1e21_V_per_m2": -6.18, "asymmetry": 0.76, "isotope": "87Sr", "quadrupole_coupling_size_MHz": 45.6, "highest_NQR_line_MHz": 7.23}, "Ge": {"Vzz_1e21_V_per_m2": 12.8, "asymmetry": 0.31, "isotope": "73Ge", "quadrupole_coupling_size_MHz": 60.6, "highest_NQR_line_MHz": 10.0}, "Sb": {"Vzz_1e21_V_per_m2": 6.65, "asymmetry": 0.88, "Vzz_axis": "at 60° to its shortest bond (to Sr)", "isotope": "121Sb", "quadrupole_coupling_size_MHz": 87.3, "highest_NQR_line_MHz": 23.5}}}, "ground_state": {"method": "r²SCAN", "program": "dft", "energy_above_hull_meV_per_atom": 88, "magnetic_order": "ferromagnetic", "kind_of_order_is_decided_in_this_method": false}, "notes_on_the_results": {"notes": ["At Sb, a coarser mesh of k-points changes the gradient by 6%.", "At Sr1, Sr2 and Ge, a coarser mesh of k-points may change the gradient by up to a quarter, or by 0.04 × 10²¹ V/m² where it is small.", "Where the asymmetry is near 1, Vzz's sign and axis say little.", "The remaining notes are on the crystal's structure and ground state.", "The magnetic order is undecided, since no order with opposed spins was tried. DFT often gives a metal weak moments that the real one lacks, so this one's may not be real.", "Spin–orbit coupling takes the ground state's density of states at the Fermi level from 0.24 to 0.19 per eV per atom."]}, "run_times": {"this_property": ["r²SCAN single point with electric field gradients, 3 runs (12 atoms, 441 k-points, spin-polarised): 1.9 to 2.4 min each on 16 vCPUs (Intel Xeon), summing to 6.4 min.", "r²SCAN search for the lowest filling of the orbitals with electric field gradients (12 atoms, 441 k-points, spin-polarised): 5.7 min on 16 vCPUs (Intel Xeon).", "r²SCAN single point with electric field gradients on a coarser k-mesh as a check (12 atoms, 245 k-points, spin-polarised): 79 s on 16 vCPUs (Intel Xeon).", "Together these used 3.6 vCPU-hours."]}}